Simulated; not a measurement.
{"formula": "ZrSiS", "space_group": "P4/nmm", "property": "sound speeds, the Debye temperature, and rough estimates of the thermal conductivity", "method": {"name": "Christoffel's equation for sound, starting from the crystal as relaxed in optB86b-vdW", "program": "VASP 6.6.1", "run_in": "optB86b-vdW", "by_quantity": ["Debye temperature, longitudinal speed of sound, transverse speed of sound: optB86b-vdW, from the elastic constants"], "in_general": "The elastic constants, from strained cells in the ground state's own method, give the speeds and the Debye temperature. Cahill's model gives the conductivity of a glass, and Slack's formula a rough one for the crystal, with no scattering calculated and the anharmonicity guessed from Poisson's ratio. In our test on 51 measured crystals, with r²SCAN's elastic constants, Slack's was typically off by a factor of 2.6, either way. The ground state's own program gives the stresses. Our own scripts fit the elastic constants to them, and apply the published formulas."}, "structure": {"origin_choice": 2, "cell": {"a": 3.548, "c": 8.079}, "sites": [["Zr", "2c", 0.25, 0.25, 0.2702], ["Si", "2a", 0.75, 0.25, 0], ["S", "2c", 0.25, 0.25, 0.6211]], "relaxed_in": "optB86b-vdW", "starting_structure": "a measured one from the Crystallography Open Database"}, "values": {"longitudinal_sound_speed_of_a_polycrystal_in_km/s": 7.25, "shear_sound_speed_of_a_polycrystal_in_km/s": 4.36, "Debye_mean_of_the_sound_speeds_in_km/s": 4.8, "highest_sound_speed_in_any_direction_in_km/s": 7.79, "lowest_sound_speed_in_any_direction_in_km/s": 4.04, "acoustic_impedance_of_a_polycrystal_in_MRayl": 35.9, "Debye_temperature_from_the_elastic_constants_in_K": 557, "least_lattice_thermal_conductivity_at_300_K_by_Cahill's_model_in_W/(m_K)": 1.11, "lattice_thermal_conductivity_at_300_K_by_Slack's_formula_in_W/(m_K)": null}, "notes_on_the_results": {"notes": ["Sound, from the elastic constants by VASP's optB86b-vdW: in a polycrystal 7.25 km/s lengthwise and 4.36 in shear, from a bulk modulus of 135 GPa, a shear modulus of 94.0 GPa and a density of 4.94 g/cm³. Its acoustic impedance is 35.9 MRayl.", "The three waves' speeds in km/s are 7.28, 5.14 and 4.22 along a; 6.69, 4.22 and 4.22 along c. Over all directions they range from 4.04 to 7.79.", "Debye temperature: 557 K, from a mean speed of 4.80 km/s, which is over the single crystal's directions and weights the slowest waves most.", "Cahill's model gives 1.11 W/(m K) at 300 K for the conductivity that its lattice would have as a glass, which is roughly the least that it could have.", "In optB86b-vdW it is a metal, whose electrons carry and scatter heat, so Slack's estimate is left out."]}, "run_times": {"this_calculation": ["The learned potential PET-OMat, finite-difference Hessian to precondition DFT's relaxation, 4 runs (6 atoms): 9 to 10 s each on 4 vCPUs (AMD EPYC), summing to 39 s.", "VASP, optB86b-vdW relaxation in a fixed cell for the elastic constants, 4 runs (6 atoms, 3,249 k-points, 3 steps): 6.6 to 23 min each on 16 vCPUs, summing to 54 min.", "Together these used 15 vCPU-hours."]}}